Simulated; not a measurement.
{"series": "Interstitial H, in a stack of amorphous HfO₂ between Pt(111) electrodes, by its depth", "what_changes": "its depth", "about": "These values are gathered from the members' own records, and the series may have further members that aren't given here. A pair of members is compared in the methods that have both. The methods disagree on it if two put it in opposite orders, each by more than any stated margin, and it's otherwise too close to tell if one is within that margin. Signs are counted likewise. A percentage is null where the mean size is within the margin. Agreement between methods doesn't show that they're right.", "quantities": [{"quantity": "the formation energy at the electrode's Fermi level, with atoms from their elements, in eV", "methods_and_checks": ["Plane-wave PAW DFT, with waves that fade out about a cutoff of 510 eV and end at 561, a shifted 2×2×1 k-mesh and 0.2 eV of Gaussian smearing, extrapolated to none. The meta-GGA r²SCAN relaxed all the atoms, and so did the screened hybrid HSE06 for a defect that was put over 3.5 Å into the oxide. The other values, with the meta-GGA LAK's and the GGA PBEsol's, are single points on r²SCAN's structures. Each functional's last run had a search for lower electronic states, and a free spin unless a note says otherwise. A hybrid gives the oxide the widest gap of these, and is the least suited to the metal. Against 10 measured barriers for electrons, in stacks with stoichiometric interfaces, HSE06 was 1.34 eV off on average (42% of their size), mostly too low. That failed our check, as it did no better between like cases than predicting no change. Against 8 measured barriers for electrons, in stacks with oxidised interfaces, HSE06 was 0.80 eV off on average (25% of their size), mostly too low. That failed our check, as it did no better between like cases than predicting no change. A defect's shift of the barrier had the measured sign in 9 of 9 cases in HSE06, as a median over sites, though 7 of those medians were under 0.1 eV. No formation energy or size of a shift was checked. The members also differ in their sites' own bonding. The cell is neutral, so any charge on the defect comes from the electrodes, whose Fermi level sets it. Every value is for this cell's 9.9 × 10¹³ defects per cm², with no correction to a lone defect. Inside the oxide that density favours smaller charges, lowers a positive defect's levels and raises a negative one's. No value has vibrations or temperature. "], "members": [{"member": "3.0 Å inside the electrode from interface 1", "note": "With a free spin HSE06 makes a false magnet of this electrode (0.46 μB on its average atom), so its values here have no spin. With a free spin LAK makes a false magnet of this electrode (0.43 μB on its average atom), so its values here have no spin.", "HSE06": 0.18, "LAK": 0.47, "r²SCAN": 0.4, "PBEsol": 0.26}, {"member": "1.9 Å from the electrode's outer plane at interface 1", "note": "With a free spin HSE06 makes a false magnet of this electrode (0.46 μB on its average atom), so its values here have no spin. With a free spin LAK makes a false magnet of this electrode (0.43 μB on its average atom), so its values here have no spin.", "HSE06": -1.0, "LAK": -0.76, "r²SCAN": -0.86, "PBEsol": -1.0}, {"member": "8.9 Å from the electrode's outer plane at interface 1, in the amorphous HfO₂", "note": "Its charge state is +1 in HSE06, LAK and r²SCAN. In HSE06 and r²SCAN the bonding also changed over 5 Å from the defect (Hf151–O157, O162–Hf198, Pt9–O162 and Hf141–O157), which is particular to this model, and the bands' shifts include that dipole. Atoms there moved by up to 0.9 Å, so in another cell the energy could differ by half an eV or more. With a free spin HSE06 makes a false magnet of this electrode (0.46 μB on its average atom), so its values here have no spin. With a free spin LAK makes a false magnet of this electrode (0.43 μB on its average atom), so its values here have no spin.", "HSE06": -0.8, "LAK": -0.61, "r²SCAN": -0.69}], "agreement": {"margin": 0.05, "all methods": {"on_each_member's_sign": {"agree": 3, "disagree": 0}, "on_each_pair's_order": {"agree": 3, "disagree": 0}}, "LAK against HSE06": {"on_each_member's_sign": {"agree": 3, "disagree": 0}, "on_each_pair's_order": {"agree": 3, "disagree": 0}, "mean_difference": 0.24, "mean_absolute_difference_as_percent_of_the_mean_size": 36.4, "mean_absolute_difference_in_changes_between_members_as_percent_of_their_mean_size": 8.5}, "r²SCAN against HSE06": {"on_each_member's_sign": {"agree": 3, "disagree": 0}, "on_each_pair's_order": {"agree": 3, "disagree": 0}, "mean_difference": 0.157, "mean_absolute_difference_as_percent_of_the_mean_size": 23.7, "mean_absolute_difference_in_changes_between_members_as_percent_of_their_mean_size": 9.3}, "PBEsol against HSE06": {"on_each_member's_sign": {"agree": 2, "disagree": 0}, "on_each_pair's_order": {"agree": 1, "disagree": 0}, "mean_difference": 0.04, "mean_absolute_difference_as_percent_of_the_mean_size": 6.8, "mean_absolute_difference_in_changes_between_members_as_percent_of_their_mean_size": 6.8}}}, {"quantity": "the shift of the electron barrier at the nearer interface, in eV", "methods_and_checks": ["Plane-wave PAW DFT, with waves that fade out about a cutoff of 510 eV and end at 561, a shifted 2×2×1 k-mesh and 0.2 eV of Gaussian smearing, extrapolated to none. The meta-GGA r²SCAN relaxed all the atoms, and so did the screened hybrid HSE06 for a defect that was put over 3.5 Å into the oxide. The other values, with the meta-GGA LAK's and the GGA PBEsol's, are single points on r²SCAN's structures. Each functional's last run had a search for lower electronic states, and a free spin unless a note says otherwise. A hybrid gives the oxide the widest gap of these, and is the least suited to the metal. Against 10 measured barriers for electrons, in stacks with stoichiometric interfaces, HSE06 was 1.34 eV off on average (42% of their size), mostly too low. That failed our check, as it did no better between like cases than predicting no change. Against 8 measured barriers for electrons, in stacks with oxidised interfaces, HSE06 was 0.80 eV off on average (25% of their size), mostly too low. That failed our check, as it did no better between like cases than predicting no change. A defect's shift of the barrier had the measured sign in 9 of 9 cases in HSE06, as a median over sites, though 7 of those medians were under 0.1 eV. No formation energy or size of a shift was checked. The members also differ in their sites' own bonding. The cell is neutral, so any charge on the defect comes from the electrodes, whose Fermi level sets it. Every value is for this cell's 9.9 × 10¹³ defects per cm², with no correction to a lone defect. Inside the oxide that density favours smaller charges, lowers a positive defect's levels and raises a negative one's. No value has vibrations or temperature. "], "members": [{"member": "3.0 Å inside the electrode from interface 1", "note": "With a free spin HSE06 makes a false magnet of this electrode (0.46 μB on its average atom), so its values here have no spin. With a free spin LAK makes a false magnet of this electrode (0.43 μB on its average atom), so its values here have no spin.", "HSE06": 0.02, "LAK": 0.02, "r²SCAN": 0.02, "PBEsol": 0.02}, {"member": "1.9 Å from the electrode's outer plane at interface 1", "note": "With a free spin HSE06 makes a false magnet of this electrode (0.46 μB on its average atom), so its values here have no spin. With a free spin LAK makes a false magnet of this electrode (0.43 μB on its average atom), so its values here have no spin.", "HSE06": -0.19, "LAK": -0.17, "r²SCAN": -0.16, "PBEsol": -0.13}], "agreement": {"margin": 0.02, "all methods": {"on_each_member's_sign": {"agree": 1, "disagree": 0, "too_close_to_tell": 1}, "on_each_pair's_order": {"agree": 1, "disagree": 0}}, "LAK against HSE06": {"on_each_member's_sign": {"agree": 1, "disagree": 0, "too_close_to_tell": 1}, "on_each_pair's_order": {"agree": 1, "disagree": 0}, "mean_difference": 0.01, "mean_absolute_difference_as_percent_of_the_mean_size": 9.5, "mean_absolute_difference_in_changes_between_members_as_percent_of_their_mean_size": 9.5}, "r²SCAN against HSE06": {"on_each_member's_sign": {"agree": 1, "disagree": 0, "too_close_to_tell": 1}, "on_each_pair's_order": {"agree": 1, "disagree": 0}, "mean_difference": 0.015, "mean_absolute_difference_as_percent_of_the_mean_size": 14.3, "mean_absolute_difference_in_changes_between_members_as_percent_of_their_mean_size": 14.3}, "PBEsol against HSE06": {"on_each_member's_sign": {"agree": 1, "disagree": 0, "too_close_to_tell": 1}, "on_each_pair's_order": {"agree": 1, "disagree": 0}, "mean_difference": 0.03, "mean_absolute_difference_as_percent_of_the_mean_size": 28.6, "mean_absolute_difference_in_changes_between_members_as_percent_of_their_mean_size": 28.6}}}]}